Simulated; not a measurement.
{"formula": "MgSiO3", "space_group": "Pbca", "property": "point defect", "of": {"defect": "Ni on Mg's site", "site": ["Mg", "8c", 0.143, 0.1232, 0.5128]}, "method": {"name": "r²SCAN supercell at one k-point, searched from several starting structures in PBEsol, corrected for its size, and set against HSE06's band edges", "program": "VASP 6.6.1, with our DFT code for the band edges and the permittivity, and pydefect 0.10.1 for the correction", "known_error": "Twenty-nine levels of Ti to Cu, nearly all in tetrahedral semiconductors, were 0.2 eV from measured ones on average, but both in gaps of over 3.5 eV were 0.8 too high; formation energies were 0.5 eV off for Schottky and Frenkel pairs, nearly all in halides, and a like calculation of neutral oxygen vacancies was 0.8 eV off."}, "notes": ["An electron that might trap itself beside it wasn't sought. Only the nearest neighbours are listed, so longer bonds may be left out.", "The remaining notes are on the crystal's structure and ground state.", "The gap in r²SCAN is typically 20 to 30% too narrow, by our tests."], "caution": "Some of these results are doubtful; see the notes after them.", "structure": {"cell": {"a": 5.174, "b": 18.238, "c": 8.811}, "sites": [["Mg", "8c", 0.1359, 0.1241, 0.1543], ["Mg", "8c", 0.143, 0.1232, 0.5128], ["Si", "8c", 0.0497, 0.7284, 0.6582], ["Si", "8c", 0.2004, 0.0265, 0.8373], ["O", "8c", 0.0327, 0.6833, 0.1596], ["O", "8c", 0.0412, 0.6889, 0.4973], ["O", "8c", 0.1062, 0.5525, 0.6939], ["O", "8c", 0.1674, 0.1969, 0.7213], ["O", "8c", 0.1882, 0.5674, 0.9827], ["O", "8c", 0.1987, 0.5623, 0.3402]], "relaxed_in": "r²SCAN", "starting_structure": "a measured one from the Crystallography Open Database"}, "values": {"stable_charges": null, "transition_levels": null, "formation_energy_with_fermi_level_at_valence_band_top_eV": null, "formation_energy_with_fermi_level_in_mid_gap_eV": null}, "ground_state": {"method": "r²SCAN", "program": "our DFT code", "energy_above_hull_meV_per_atom": 0, "magnetic_order": "none"}, "notes_on_the_results": {"notes": ["Charges from +2 to −2 were calculated, in a supercell of 160 atoms whose images lie 10.2 Å apart. There, at one mean-value k-point, away from Γ, VASP relaxed 25 defect structures with PBEsol, and then, with r²SCAN, the best at each charge that the defect held. A relaxation stops, often at its first step in the second functional, once it is predicted to gain under 4 meV more in the first or 8 meV in the second, and that gain is counted. One that runs out of steps may have up to 50 meV left. The size correction (after Kumagai and Oba) uses a static permittivity of 6.5 to 7.3 by axis. Of two sites it is on the one that is lowest at a charge of 0, by 0.17 eV in PBEsol. Its other charges were started only there, and on another site its levels may differ.", "The band edges are HSE06's, by our DFT code, 6.8 eV apart. Aligned by the mean electrostatic potential, HSE06's valence-band top lies 0.87 eV below r²SCAN's, and its conduction-band bottom 0.22 eV above r²SCAN's, whose gap is 5.67 eV with the supercell's settings. Unless it is said below, a deep level stays put while those edges move, so its depth changes by that edge's shift.", "The defect's levels aren't settled, since at a charge of +2, −1 and −2 a run didn't finish or didn't settle.", "The study goes on without counting those runs of the defect, so none of the numbers below is settled. That leaves no calculated state at a charge of +2, though one there may be stable. It may lie far lower, so any formation energy below may be far too high, and any charge beyond those that were calculated is a guess. As the Fermi level rises through the gap, the defect's charge goes from +1 to 0, then −1, then −2. (+1/0) lies 1.18 eV above the valence-band top and 5.58 eV below the conduction-band bottom. (0/−1) lies 5.61 eV above the valence-band top and 1.15 eV below the conduction-band bottom. (−1/−2) lies 6.29 eV above the valence-band top and 0.48 eV below the conduction-band bottom.", "At a charge of 0, with two unpaired electrons and 87% of the atoms' spin on one Ni, it has 6 O at 2.00 to 2.46 Å, where Mg had 6 O at 1.99 to 2.43 Å. At a charge of −1, with one unpaired electron and 94% of the atoms' spin on one Ni, it has 4 O at 2.01 to 2.38 Å, where Mg had 6 O at 1.99 to 2.43 Å (of which 2 O are now 2.51 to 2.68 Å away). At a charge of +1, with one unpaired electron and 79% of the atoms' spin on one Ni, it has 6 O at 1.86 to 2.40 Å, where Mg had 6 O at 1.99 to 2.43 Å. At a charge of −2, it has 3 O at 1.88 to 2.28 Å and 1 Si at 2.19 Å, where Mg had 6 O at 1.99 to 2.43 Å (of which 3 O are now 2.90 to 3.29 Å away), and lies 1.2 Å off the site.", "Formation energy, not settled: 0.22 eV with the Fermi level in mid-gap (−0.96 eV at the valence-band top and −1.41 eV at the conduction-band bottom), under the conditions of growth that favour the defect most, with chemical potentials, counted from the elements at 0 K, of −1.29 eV for Ni and −5.18 eV for Mg, in equilibrium with solid SiO₂ from the Materials Project and solid MgNiSiO₄ from OQMD. Where the energy is below zero, the defect would form until it had moved the Fermi level.", "At a charge of +1 the defect can capture an electron from the conduction-band bottom, which frees 5.58 eV. Its luminescence isn't settled, since its levels aren't, so these numbers are only for information. The atoms then move, by 1.5 amu^½ Å in mass-weighted distance, and give 1.05 eV to phonons, so the emission peaks at 4.53 eV. Of that relaxation, 0.30 eV is the correction for the cell's size, mostly for the ions' polarisation beyond it. The motion and its forces are only those within the cell. By the forces that set off that motion, the phonons' mean energy is 94 meV, and so the Huang–Rhys factor is 11. That makes the band 0.74 eV wide at half its height in the cold, and 0.76 eV at 300 K. The two states' parabolas cross 4.9 eV up, which is the classical barrier to capture without light. Any error in HSE06's gap passes into these energies.", "At a charge of +2, −1 and −2 at least one starting structure didn't settle, or rearranged the whole cell, and is left out. Where Ni has a partly filled d or f shell, its levels are less sure, since r²SCAN misplaces such a shell.", "Another form of this crystal is 1 meV per atom lower, so this one may be unstable to a distortion that this supercell can't hold."]}, "run_times": {"this_property": ["Our DFT code, r²SCAN single point (80 atoms, 12 k-points): 13 s on 16 vCPUs (AMD EPYC).", "Our DFT code, HSE06 single point (80 atoms, 8 k-points): 2.8 min on 32 vCPUs (AMD EPYC).", "Our DFT code, r²SCAN single point with band energies (80 atoms, 24 k-points, bands at 4 k-points): 19 s on 16 vCPUs (AMD EPYC).", "Our DFT code, r²SCAN DFPT Γ-point phonons, permittivity and Born charges with their ground state (80 atoms, 12 k-points, further k-points of its own for the field's response): 6.1 min on 16 vCPUs (AMD EPYC).", "pydefect, finite-size charge corrections, 19 runs: 2 to 4 s each on 4 vCPUs, summing to 52 s.", "Its runs, timed or not, include those on the perfect crystal, and any on an element, but not those behind its hull of competing phases."]}}